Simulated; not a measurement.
{"formula": "In4Se3S", "space_group": "Pmn2_1", "property": "surface energy and band edges", "of": {"face": "(0 1 0)", "termination": "2 In, with 2 Se at 0.63 Å beneath it as cut"}, "method": {"name": "r²SCAN+rVV10 on a slab, with HSE06 for the band edges that are marked so", "program": "dft", "known_error": "In our tests on ten faces, ionisation energies were on average 0.4 eV off in HSE06 and 0.8 in r²SCAN, and up to 1.1 and 1.7 too low (MgO), and seven faces' affinities 0.3 and 0.4 eV off on average, and up to 0.9 and 1.2; the surface energy is untested."}, "notes": ["Layers, chains or molecules can stay where the learned potential left them, with forces under the limit, so the outer atoms' moves are unsure.", "The cut breaks no bond between nearest neighbours.", "The slab is bare and stoichiometric. A learned potential (PET-OMat) chose its cut and starting positions, from which r²SCAN+rVV10 relaxed it, with its middle held. A reconstruction may have been missed."], "caution": "The crystal's structure or ground state is in some doubt; see the notes after the results.", "values": {"surface_energy_J_per_m2": 0.098, "cleavage_energy_meV_per_A2": 12.2, "ionisation_energy_eV": 5.06, "electron_affinity_eV": 4.24, "ionisation_energy_hse06_eV": 5.15, "electron_affinity_hse06_eV": 3.93, "gap_at_face_eV": 0.82, "tensile_surface_stress_averaged_over_directions_N_per_m": -0.1, "outer_atoms_move_out_from_slab_middle_A": {"In": 0.01}}, "structure": {"cell": {"a": 8.095, "b": 9.687, "c": 6.522}, "sites": [["In", "2a", 0, 0.1158, 0], ["In", "2a", 0, 0.8678, 0.4914], ["In", "4b", 0.2222, 0.3385, 0.4427], ["Se", "2a", 0, 0.8589, 0.8934], ["Se", "4b", 0.2425, 0.2735, 0.892], ["S", "2a", 0, 0.1121, 0.3845]], "relaxed_in": "r²SCAN+rVV10", "starting_structure": "a calculated one from the Alexandria database", "slab": {"atoms": 48, "thickness_A": 29.1, "surface_cell": {"a": 6.52, "b": 8.1, "gamma": 90.0}}}, "ground_state": {"method": "r²SCAN+rVV10", "program": "dft", "energy_above_hull_meV_per_atom": 139, "magnetic_order": "none"}, "notes_on_the_results": {"notes": ["The remaining notes are on the crystal's structure and ground state.", "At its size, the gap in r²SCAN+rVV10 is typically 20 to 40% too narrow, by our tests, and can be under half the real one."]}, "run_times": {"this_property": ["The learned potential PET-OMat, first guess at the structure, which DFT may not use (16 atoms): 9 s on 4 vCPUs (AMD EPYC).", "The learned potential PET-OMat, screening and relaxations of candidate slabs, 2 runs (at most 128 atoms): 2.9 min (1 face) and 9.3 min (13 faces) on 16 vCPUs (AMD EPYC).", "r²SCAN+rVV10 relaxation in a fixed cell, 6 runs (cell with vacuum): from 35 s (32 atoms, 12 k-points, 6 steps) to 14 min (80 atoms, 8 k-points, 16 steps) on 16 vCPUs (Intel Xeon), summing to 31 min.", "r²SCAN+rVV10 single point, 8 runs: from 12 s (16 atoms, 80 k-points) to 2.5 min (80 atoms, 10 k-points, cell with vacuum) on 16 vCPUs, summing to 10 min.", "r²SCAN+rVV10 single point (32 atoms, 6 k-points, cell with vacuum): 38 s on 4 vCPUs (Intel Xeon).", "r²SCAN+rVV10 single point with band energies, 3 runs (cell with vacuum): from 2.6 min (48 atoms, 20 k-points, bands at 16 k-points) to 6.2 min (80 atoms, 10 k-points, bands at 10 k-points) on 16 vCPUs (Intel Xeon), summing to 13 min.", "r²SCAN+rVV10 single point with band energies, 2 runs (16 atoms, bands at 1 k-point): 26 s (36 k-points) and 34 s (54 k-points) on 4 vCPUs (Intel Xeon).", "HSE06 single point with band energies (16 atoms, 36 k-points, bands at 3 k-points): 30 s on 32 vCPUs (AMD EPYC).", "HSE06 single point (32 atoms, 6 k-points, cell with vacuum): 71 s on 16 vCPUs (Intel Xeon).", "Together these used 19 vCPU-hours.", "These runs were for 3 cuts of its faces together."]}}